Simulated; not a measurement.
{"formula": "Sc2Mo4Ni3C3", "space_group": "C2/c", "property": "magnetic ground state among collinear orders", "method": {"name": "r²SCAN", "program": "dft", "known_error": "On metals of V to Ni other than oxides and halides in our tests, it told rightly whether a magnet has a net moment or is an antiferromagnet in 82 of 96, made strong magnets' net moments 14% too large on average, and gave moments to 13 of 22 that have no magnetic order. Its competing phases and elements may have used any of our builds. Put on one zero, their energies agreed within 0.13 meV per atom in nine of ten, but about one magnetic run in fifty ended in another state."}, "notes": ["The moments are spins alone, and a site's is that within a sphere whose radius is about 0.4 of its atom's shortest bond.", "A label such as Mo1 counts that element's sites, in the structure's order.", "The polarisation is averaged over about 0.1 eV.", "Moments that are too large can reverse the polarisation's sign, as they do in iron.", "In our tests r²SCAN made most magnetic metals' net moments too large, a few by over half. A weak moment can be several times too large, and even a large one may not be real."], "caution": "Some of these results are doubtful; see the notes after them.", "values": {"magnetic_order": "ferromagnetic", "kind_of_order_is_decided_in_this_method": false, "net_moment_μB_per_formula_unit": 1.46, "magnetisation_T": 0.11, "site_moments_μB": {"Mo1": 0.05, "Mo2": 0.05, "Ni1": 0.44, "Ni2": 0.42}, "spin_polarisation_at_fermi_level_percent": 0, "list_of_orders": [{"order": "spins opposed in all of the Ni1–Ni2 pairs at 4.48 Å and all at 6.51 Å (0.2 μB on only 2/3 of the Ni)", "energy_meV_per_magnetic_atom": -0.3}, {"order": "spins opposed in all of the Ni2–Ni2 pairs at 4.47 Å (0.2 μB on only 2/3 of the Ni)", "energy_meV_per_magnetic_atom": -0.3}, {"order": "no moments", "energy_meV_per_magnetic_atom": -0.1}, {"order": "parallel spins", "energy_meV_per_magnetic_atom": 0}]}, "structure": {"cell": {"a": 9.103, "b": 5.25, "c": 13.337, "beta": 103.62}, "sites": [["Sc", "8f", 0.0399, 0.0824, 0.8776], ["Mo", "8f", 0.1107, 0.4037, 0.0853], ["Mo", "8f", 0.2276, 0.4206, 0.4148], ["Ni", "4e", 0, 0.4179, 0.25], ["Ni", "8f", 0.2463, 0.1579, 0.2524], ["C", "4c", 0.25, 0.25, 0], ["C", "8f", 0.0839, 0.2511, 0.5001]], "relaxed_in": "r²SCAN", "starting_structure": "a calculated one from the Open Quantum Materials Database"}, "ground_state": {"method": "r²SCAN", "program": "dft", "energy_above_hull_meV_per_atom": 70}, "notes_on_the_results": {"notes": ["By their coarse meshes of k-points, the list's energies can be several meV off.", "The magnetic order is undecided, since the lowest states are too close to rank with confidence. One of them has opposed spins and no net moment, and the values are for another. DFT often gives a metal weak moments that the real one lacks, so this one's may not be real.", "This is the lowest state found from 22 collinear starts. The list's distances and energies, per Ni, are from rougher runs with fewer k-points, on the structure relaxed from parallel spins. The differences below zero are too small for those runs to tell, and the lowest had no final run. The list leaves out further states, from +0.4 up."]}}